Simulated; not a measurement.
{"formula": "Nd2Te3", "space_group": "Pnma", "property": "relaxed structure and ground state", "method": {"name": "PBE0", "program": "our DFT code", "in_general": "The crystal is relaxed with density functional theory in our DFT code, a plane-wave PAW code, using PBE0, a hybrid functional with a quarter of exact exchange, with spin. DFT starts from a learned potential's guess (PET-MAD or PET-OMat) where that lies near the starting structure, and from the starting structure too where the guess goes far. A few collinear magnetic orders are tried wherever a moment survives, and the relaxation keeps the starting symmetry unless such an order lowers it. All this is at 0 K, for perfectly ordered crystals, without zero-point energy, spin–orbit coupling, a Hubbard U or long-range dispersion forces. Here r²SCAN relaxes each crystal first and searches its magnetic orders. PBE0 then relaxes it again on a coarser k-mesh, and its energy is corrected to the usual mesh by the change that r²SCAN shows between the two. In HSE06, where we tested it, that leaves an error of about 2 meV per atom in an insulator, and up to 20 in a metal. Where both functionals give a crystal no moments and a gap of over 0.15 eV, and r²SCAN shows that the coarser mesh displaces its structure, that is corrected in the same way.", "caveats": ["PBE0 is meant for wide gaps. In our tests, those that it put under 5 eV were 0.5 eV too wide on average, though ZnO's and AgCl's were a little too narrow.", "Holding 4f in the core can leave false steps in formation energy against La and Lu, which keep it in the valence. We haven't measured them in PBE0. A frozen 4f shell overstates the lanthanides' contraction. In our r²SCAN tests against measured cells, insulators' volumes were typically 2% too large with Pr or Nd and 1 to 2% too small with Dy to Tm, against 0.5% too large with Y, La or Lu.", "Spin–orbit coupling, which is left out, may narrow this gap. In our tests on 257 tellurides, pooled over methods from PBE and r²SCAN to hybrids and G₀W₀, it took 0.2 eV off the gap in the median, and up to 0.6.", "Our PAW files hold the 4f electrons of Nd in the core, as those of a trivalent ion, so its 4f moments and levels are left out unless a method treats that shell by name."]}, "notes": ["Nd is calculated as trivalent, with its 4f electrons held in the core, so their moment and levels are left out. Its PAW file is pslibrary's, regenerated by Quantum ESPRESSO 7.5's atomic code with an added f projector that was set by agreement with VASP.", "Holding 4f in the core can leave false steps in formation energy against La and Lu, which keep it in the valence. We haven't measured them in PBE0. A frozen 4f shell overstates the lanthanides' contraction. In our r²SCAN tests against measured cells, insulators' volumes were typically 2% too large with Pr or Nd and 1 to 2% too small with Dy to Tm, against 0.5% too large with Y, La or Lu."], "values": {"volume_Å3_per_atom": 32.69, "density_g_per_cm3": 6.82, "formation_energy_eV_per_atom": -1.768, "band_gap_eV": 1.0, "least_direct_gap_eV": 1.0, "magnetic_order_without_4f_moments": "none"}, "structure": {"cell": {"a": 12.298, "b": 4.419, "c": 12.032}, "sites": [["Nd", "4c", 0.0162, 0.25, 0.188], ["Nd", "4c", 0.1961, 0.25, 0.4988], ["Te", "4c", 0.1189, 0.25, 0.944], ["Te", "4c", 0.2752, 0.25, 0.197], ["Te", "4c", 0.4577, 0.25, 0.8766]], "relaxed_in": "PBE0", "starting_structure": "a measured one from the Crystallography Open Database", "before_relaxation": {"space_group": "Pnma", "cell": {"a": 12.186, "b": 4.387, "c": 11.869}, "sites": [["Nd", "4c", 0.0153, 0.25, 0.1876], ["Nd", "4c", 0.196, 0.25, 0.4993], ["Te", "4c", 0.1196, 0.25, 0.9431], ["Te", "4c", 0.274, 0.25, 0.2], ["Te", "4c", 0.4562, 0.25, 0.8764]]}}, "measured": ["Measured at 153 K: a = 12.186 Å, b = 4.387 Å and c = 11.869 Å (Ijjaali and Ibers, Acta Crystallographica C, 2002; COD 2012921). The relaxed volume is 3.0% larger. In the measured cell, the relaxed fractional coordinates put every atom within 0.04 Å of its measured place."], "notes_on_the_results": {"notes": ["Relaxed Nd₂Te₃: space group Pnma, 20 atoms in the primitive cell, 32.69 Å³ per atom, 6.82 g/cm³", "Neighbours: Nd1 has 7 Te at 3.18 to 3.27 Å. Nd2 has 8 Te (7 at 3.24 to 3.29 and 1 at 3.76 Å). Te1 has 5 Nd (2 at 3.19, 1 at 3.20 and 2 at 3.24 Å). Te2 has 5 Nd (1 at 3.19, 3 at 3.27 and 1 at 3.76 Å). Te3 has 5 Nd (2 at 3.18, 2 at 3.26 and 1 at 3.29 Å).", "Formation energy: −1.768 eV per atom, from double hcp Nd (space group P6_3/mmc) and trigonal Te (space group P3_121).", "Magnetism: no moments. Nd's 4f moment is left out, since its 4f electrons are held in the core.", "r²SCAN had relaxed the crystal to 33.07 Å³ per atom.", "Band gap (PBE0): 1.00 eV, direct, at Γ. Spin–orbit coupling, which is left out, may narrow this gap. In our tests on 257 tellurides, pooled over methods from PBE and r²SCAN to hybrids and G₀W₀, it took 0.2 eV off the gap in the median, and up to 0.6. On this structure r²SCAN's gap is 0.19 eV, and direct. PBE0 is meant for wide gaps. In our tests, those that it put under 5 eV were 0.5 eV too wide on average, though ZnO's and AgCl's were a little too narrow."]}, "run_times": {"this_calculation": ["The learned potential PET-OMat, first guess at the structure, which DFT may not use (20 atoms): 19 s on 4 vCPUs (Intel Xeon).", "Our DFT code, r²SCAN single point, 4 runs (20 atoms): from 8 s (20 k-points, light settings) to 22 s (20 k-points, spin-polarised) on 4 vCPUs (AMD EPYC), summing to 57 s.", "Our DFT code, r²SCAN single point, 3 runs (20 atoms): from 9 s (81 k-points) to 16 s (96 k-points) on 16 vCPUs (AMD EPYC), summing to 36 s.", "Our DFT code, r²SCAN relaxation (20 atoms, 32 k-points, 5 steps): 23 s on 16 vCPUs (AMD EPYC).", "Our DFT code, PBE0 relaxation (20 atoms, 12 k-points, 4 steps): 8.8 min on 32 vCPUs (AMD EPYC).", "Our DFT code, r²SCAN single point with band energies (20 atoms, 40 k-points, bands at 48 k-points): 25 s on 16 vCPUs (Intel Xeon).", "Our DFT code, r²SCAN single point with band energies (20 atoms, 40 k-points, bands at 4 k-points): 36 s on 4 vCPUs (Intel Xeon).", "Our DFT code, PBE0 single point (20 atoms, 20 k-points): 5.5 min on 32 vCPUs (AMD EPYC).", "Together these used 8.1 vCPU-hours."]}}